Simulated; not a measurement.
{"formula": "Y3Rh2Sn7", "space_group": "Cmmm", "property": "relaxed structure and formation energy", "method": {"name": "r²SCAN", "program": "dft", "known_error": "On alloys and other crystals with few anions or none in our tests, it missed measured formation enthalpies by 0.05 eV per atom and volumes by 1.5% on average. Its competing phases and elements may have used any of our builds. Put on one zero, their energies agreed within 0.13 meV per atom in nine of ten, but about one magnetic run in fifty ended in another state."}, "notes": ["A learned potential took the relaxation's first steps, and DFT finished it. No distortion of lower symmetry was looked for, except any that an order of spins or orbitals brings, so the crystal may be unstable against one.", "The values with spin–orbit coupling rest on a further run, with no atom moved. All the others leave it out.", "The hull is built from a list of measured and predicted phases of these elements, in the same method. Most of those were relaxed by a learned potential and then loosely by DFT, which in a few left the potential's cell as it was.", "In our tests the cohesive energies of 22 transition metals missed by 0.4 eV per atom on average, and a compound carries its elements' errors in proportion.", "The states at the Fermi level are averaged over about 0.1 eV.", "A label such as Y1 counts that element's sites, in the structure's order.", "The formation energy is relative to hcp Y (ferromagnetic in r²SCAN, unlike the real metal; the moments lower that metal by about 40 meV per Y atom), fcc Rh and grey Sn.", "Our list of phases has no other structure of this formula, so none was compared.", "r²SCAN puts grey tin, the reference for Sn, about 0.1 eV per atom too far below white tin, the metal (against the real difference in Mehl et al., arXiv:2010.07168). So a metal's formation energy can be about 0.1 eV too high for each Sn atom, as our fit to measured intermetallics also finds, with a wide scatter. That changes its energy above the hull only where elemental Sn is a competing phase."], "structure": {"cell": {"a": 4.649, "b": 27.768, "c": 4.484}, "sites": [["Y", "2a", 0, 0, 0], ["Y", "4j", 0, 0.3184, 0.5], ["Rh", "4i", 0, 0.1302, 0], ["Sn", "2c", 0.5, 0, 0.5], ["Sn", "4i", 0, 0.2211, 0], ["Sn", "4i", 0, 0.4117, 0], ["Sn", "4j", 0, 0.0851, 0.5]], "relaxed_in": "r²SCAN", "before_relaxation": {"source": "a calculated one from the Alexandria database", "space_group": "Cmmm", "cell": {"a": 4.636, "b": 28.033, "c": 4.525}, "sites": [["Y", "2a", 0, 0, 0], ["Y", "4j", 0, 0.3187, 0.5], ["Rh", "4i", 0, 0.1305, 0], ["Sn", "2c", 0.5, 0, 0.5], ["Sn", "4i", 0, 0.221, 0], ["Sn", "4i", 0, 0.413, 0], ["Sn", "4j", 0, 0.0854, 0.5]]}}, "values": {"formation_energy_eV_per_atom": -0.604, "energy_above_hull_meV_per_atom": 87, "cohesive_energy_eV_per_atom": 4.44, "band_gap_eV": 0.0, "states_at_fermi_level_per_eV_per_atom": 0.47, "unenhanced_sommerfeld_coefficient_mJ_per_K2_per_mol_of_atoms": 1.11, "density_g_per_cm3": 7.48, "volume_Å3_per_atom": 24.12, "magnetic_order": "none", "formation_energy_with_spin_orbit_eV_per_atom": -0.602, "band_gap_with_spin_orbit_eV": 0.0, "states_at_fermi_level_with_spin_orbit_per_eV_per_atom": 0.47, "dimensions_of_bonding": 3, "is_polar": false, "nearest_neighbours_Å": {"Rh–Sn": 2.52, "Y–Sn": 3.23}, "neighbours": {"Y1": "12 Sn (4 at 3.23, 4 at 3.26 and 4 at 3.38 Å)", "Y2": "10 Sn at 3.41 to 3.55 Å and 4 Rh at 3.53 Å", "Rh": "5 Sn (1 at 2.52, 2 at 2.57 and 2 at 2.60 Å) and 5 Y (4 at 3.53 and 1 at 3.62 Å)", "Sn1": "4 Y at 3.23 Å and 8 Sn (4 at 3.31 and 4 at 3.32 Å) [cuboctahedron]", "Sn2": "1 Rh at 2.52 Å, 2 Sn at 2.83 Å and 6 Y (4 at 3.41 and 2 at 3.51 Å)", "Sn3 and Sn4": "2 Rh at 2.57 to 2.60 Å (122 to 127° apart), 6 Sn at 3.23 to 3.32 Å and 4 Y at 3.26 to 3.55 Å [distorted cuboctahedron]"}, "lowest_mixture_of_other_formulas": [{"formula": "Y2Rh3Sn5", "space_group": "Cmc2_1", "share_of_atoms": 0.476, "formation_energy_eV_per_atom": -0.755, "structure_is_from": "the Materials Project"}, {"formula": "YSn2", "space_group": "Cmcm", "share_of_atoms": 0.381, "formation_energy_eV_per_atom": -0.639, "structure_is_from": "the Materials Project"}, {"formula": "Y7Rh6Sn23", "space_group": "P-3m1", "share_of_atoms": 0.143, "formation_energy_eV_per_atom": -0.613, "structure_is_by_analogy": true}], "energy_above_that_mixture_meV_per_atom": 87}, "notes_on_the_results": {"notes": ["No lower state came from starting with parallel or opposed spins."]}, "run_times": {"relaxation_and_ground_state": ["The learned potential PET-MAD, first guess at the structure, which DFT may not use (12 atoms): 8 s on 4 vCPUs (AMD EPYC).", "r²SCAN single point, 9 runs (12 atoms): from 17 s (120 k-points, light settings) to 48 s (120 k-points, spin-polarised, light settings) on 4 vCPUs (Intel Xeon), summing to 4.1 min.", "r²SCAN single point, 6 runs: from 9 s (12 atoms, 324 k-points) to 64 s (24 atoms, 98 k-points, spin-polarised, light settings) on 16 vCPUs (Intel Xeon), summing to 3.9 min.", "r²SCAN relaxation (12 atoms, 128 k-points, 5 steps): 19 s on 16 vCPUs (Intel Xeon).", "r²SCAN single point with band energies (12 atoms, 144 k-points, bands at 166 k-points): 16 s on 16 vCPUs (Intel Xeon).", "r²SCAN single point with density of states (12 atoms, 100 k-points, 800-point k-mesh for the density of states): 27 s on 16 vCPUs (Intel Xeon).", "r²SCAN+SOC single point with density of states (12 atoms, 100 k-points, 800-point k-mesh for the density of states): 56 s on 16 vCPUs (Intel Xeon).", "Together these used 1.9 vCPU-hours."]}}